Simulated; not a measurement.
{"formula": "NaIn(TeO3)2", "space_group": "Pbca", "property": "refractive index and optical absorption", "method": {"name": "r²SCAN by independent particles, moved to HSE06's gap, without excitons, local fields, phonons or spin–orbit coupling", "program": "dft", "known_error": "In our tests on 54 crystals with direct gaps over 1.2 eV, it missed the refractive index measured below the gap by 3% on average, while Abbe numbers were about a quarter too high, and absorption near the edge was often only half the measured."}, "notes": ["If p, d or f levels of Te form a band edge, spin–orbit coupling mixes them, which can brighten a weak or forbidden transition, though not one that parity forbids.", "The remaining notes are on the crystal's structure and ground state.", "The gap in r²SCAN is typically 20 to 30% too narrow, by our tests."], "structure": {"cell": {"a": 8.314, "b": 13.644, "c": 10.667}, "sites": [["Na", "8c", 0.1072, 0.1423, 0.2675], ["In", "8c", 0.2055, 0.0136, 0.0031], ["Te", "8c", 0.0305, 0.0813, 0.7183], ["Te", "8c", 0.1529, 0.745, 0.0176], ["O", "8c", 0.001, 0.5134, 0.6269], ["O", "8c", 0.0989, 0.7329, 0.6837], ["O", "8c", 0.1047, 0.5325, 0.1338], ["O", "8c", 0.1594, 0.1683, 0.0463], ["O", "8c", 0.1839, 0.5555, 0.8304], ["O", "8c", 0.236, 0.1385, 0.4757]], "relaxed_in": "r²SCAN", "starting_structure": "a measured one from the Crystallography Open Database"}, "values": {"refractive_index_at_long_wavelengths": 1.97, "electronic_permittivity": 3.87, "refractive_index_at_589_nm": 2.02, "refractive_index_at_589_nm_by_polarisation": {"along a": 2.03, "along b": 2.01, "along c": 2.02}, "birefringence_at_long_wavelengths": 0.018, "birefringence_at_589_nm": 0.021, "abbe_number": 25, "onset_of_direct_absorption_at_1_per_μm_eV": 4.59, "onset_above_band_gap_eV": 0.25, "onset_of_direct_absorption_at_10_per_μm_eV": 4.8, "direct_absorption_at_589_nm_per_μm": 0, "efficiency_of_an_ideal_solar_cell_0.5_μm_thick_by_direct_absorption_percent": 0.0}, "ground_state": {"method": "r²SCAN", "program": "dft", "energy_above_hull_meV_per_atom": 0, "magnetic_order": "none"}, "notes_on_the_results": {"notes": ["Every transition is moved up by 0.79 eV, which makes the least direct gap 4.34 eV, as in HSE06. That is also its band gap.", "The transition across r²SCAN's least direct gap, at Γ, is weak: its Kane energy 2|p|²/m is 0.16 eV, as a mean over polarisations (0.49 along a, 0.00 along b and 0.00 along c). That is summed over the 2 transitions within about 0.03 eV of the lowest. The first transition at that point whose mean Kane energy is 1 eV or more lies 0.38 eV higher.", "The polarisations' onsets lie close together: their spread, from where one reaches 1 per μm to where all do, is 0.06 eV.", "Up to 11 eV, the mean ε₂, smoothed by 0.1 eV, has a peak of 4.6 at 6.0 eV.", "The onsets share the error of HSE06's gap. In our tests on crystals other than halides to which it gave 4 to 6 eV, HSE06 missed 14 measured band gaps by 0.4 eV on average, nearly always too narrow, and 28 edges of absorption by as much, either way."]}, "run_times": {"this_property": ["HSE06 single point with band energies (80 atoms, 4 k-points, bands at 6 k-points): 77 s on 32 vCPUs (AMD EPYC).", "r²SCAN single point with independent-particle optics, 2 runs (80 atoms, 18 k-points): 50 s (1 k-point for the optics, 141 empty bands) and 47 min (250 empty bands, k·p interpolation between the k-points) on 16 vCPUs.", "Together these used 13 vCPU-hours."]}}